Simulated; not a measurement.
{"formula": "Ta4NiGe", "space_group": "I422", "property": "optical response and colour of a metal", "method": {"name": "r²SCAN", "program": "dft", "known_error": "In our tests on 21 metals, its reflectance near 633 nm missed the measured one by 4 percentage points in the median, but by 19 to 28 in copper, TiN and AuAl₂, and in an earlier test by 38 in VN."}, "notes": ["The spectrum is that of independent particles, without local fields or spin–orbit coupling. The free electrons' damping isn't calculated, but taken as 0.1 eV. The transitions between bands are smeared by 0.1 eV, and their lifetimes, which would smooth peaks and dips, are left out.", "A reflectance is a flat surface's at normal incidence, and the colour is that of its mirror reflection in daylight. They and ε are means over polarisations. The film is free-standing and has that mean ε, and the sunlight is AM1.5G. The sphere is far smaller than the wavelength, and a value for a range is a mean over photon energy.", "The lowest plasmon is taken as the first energy at which ε₁ rises through zero with an ε₂ under 2, or under 5 if that zero is sharp. The strongest peak of energy loss can lie far higher. Over 8 eV ε₁ often grazes zero, so the plasmon can be many eV wide, and another zero could have counted. Its energy hasn't been tested against measurement."], "caution": "The crystal's structure or ground state is in some doubt; see the notes after the results.", "structure": {"cell": {"a": 6.216, "c": 4.998}, "sites": [["Ta", "8j", 0.3423, 0.8423, 0.25], ["Ni", "2a", 0, 0, 0], ["Ge", "2b", 0, 0, 0.5]], "relaxed_in": "r²SCAN", "starting_structure": "a guess, made by putting other elements into another crystal's structure, and relaxing or resizing it with learned potentials"}, "values": {"unscreened_plasma_energy_of_free_electrons_eV": 2.13, "least_unscreened_plasma_energy_over_polarisations_eV": 1.93, "polarisation_of_plasmon_and_onset": "along c", "lowest_plasmon_eV": 20.56, "interband_onset_eV": null, "reflectance_percent": {"450 nm": 49, "550 nm": 47, "633 nm": 51, "650 nm": 52}, "permittivity_at_633_nm": {"ε1": 3.1, "ε2": 19}, "interband_ε2": {"0.5 eV": 61, "0.75 eV": 66, "1 eV": 44, "1.25 eV": 34, "1.5 eV": 26, "2 eV": 18, "3 eV": 17, "5 eV": 10}, "colour_CIELAB": {"L*": 75, "a*": 2, "b*": -1, "C*": 2}, "sunlight_absorbed_by_an_opaque_piece_percent": 44, "daylight_through_a_10_nm_film_percent": 25, "width_of_hyperbolic_range_eV": 0.0, "absorption_of_a_small_sphere_in_water_um2_per_um3": {"400 to 700 nm": 12, "700 to 1350 nm": 4.8}, "mean_interband_ε2_from_800_to_2500_nm": 46}, "ground_state": {"method": "r²SCAN", "program": "dft", "energy_above_hull_meV_per_atom": 0, "magnetic_order": "none"}, "notes_on_the_results": {"notes": ["The free electrons' plasma energy is 2.13 eV (1.9 across c and 2.5 along c). The plasmon is given for light polarised along c, where the crystal conducts best. That polarisation's ε₁ first rises through zero at 0.37 eV, but with an ε₂ of 94 that is too damped to count as a plasmon. The lowest zero that is sharp, or has little loss, is the plasmon at 20.56 eV.", "For light polarised along c, the ε₂ of the transitions between bands is already over 1 at 0.3 eV, the lowest energy that is looked at, so no onset is given. A clear window, in which it stays under 1 just above the plasmon, is looked for only where the plasmon lies under 5 eV.", "At 633 nm, by axis, ε is 4.8 + 19i across c and −0.25 + 18i along c. Depending on the polarisation, it reflects 50% across c and 52% along c, a contrast of 3 points by the unrounded values.", "The absorption of a small sphere of it in water has no strong, clear peak between 0.5 and 5 eV, but rises to 43 μm² per μm³ by 5 eV. The sphere's plasmon needs ε₁ near −3.5 and a small ε₂.", "From 1.02 eV to 1.98 eV, ε₁ is negative for one polarisation and positive for another, and that is the widest of several such stretches. But to count as hyperbolic it has to be larger in size than ε₂ in both, and no such range is 0.05 eV wide. Within that stretch it comes nearest at 1.67 eV, where ε is 3.7 + 22i across c and −3.6 + 22i along c.", "The remaining notes are on the crystal's structure and ground state.", "Learned potentials relaxed some other structures of this formula and put them higher, and DFT didn't calculate them, so one may still be lower."]}, "run_times": {"this_property": ["r²SCAN single point with independent-particle optics (6 atoms, 9×9×9 k-mesh, 98 bands, k·p interpolation between the k-points): 75 s on 4 vCPUs (AMD EPYC)."]}}